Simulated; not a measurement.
{"formula": "BaHfS3", "space_group": "Pnma", "property": "surface energy and band edges", "of": {"face": "(0 1 0)", "terminations": ["S, with Hf at 0.31 Å beneath it as cut", "BaS, with S at 2.18 Å beneath it as cut"]}, "method": {"name": "r²SCAN on a slab, with HSE06 for the band edges that are marked so", "program": "dft", "known_error": "We haven't tested such a face's values against measurement."}, "notes": ["The cut breaks 12.1 Ba–S (3.18 to 3.43 Å) and 4.0 Hf–S (2.52 Å) bonds per nm², for the two new faces together.", "The slab's two sides differ, so its energy and stress are their means, and any pair of numbers is in the order of the terminations.", "The slab is bare and stoichiometric. A learned potential (PET-OMat) chose its cut and starting positions, from which r²SCAN relaxed it, with its middle held. A reconstruction may have been missed.", "The remaining notes are on the crystal's structure and ground state.", "The gap in r²SCAN is typically 20 to 30% too narrow, by our tests.", "With spin–orbit coupling a gap in r²SCAN is usually too narrow, so it needn't be nearer the real one than the gap without."], "caution": "Some of these results are doubtful; see the notes after them.", "structure": {"cell": {"a": 7.059, "b": 9.96, "c": 7.012}, "sites": [["Ba", "4c", 0.0412, 0.25, 0.4917], ["Hf", "4a", 0, 0, 0], ["S", "4c", 0.4961, 0.25, 0.5591], ["S", "8d", 0.2144, 0.5308, 0.7147]], "relaxed_in": "r²SCAN", "starting_structure": "a calculated one from the Materials Project", "slab": {"atoms": 60, "thickness_A": 29.9, "surface_cell": {"a": 7.01, "b": 7.06, "gamma": 90.0}}}, "values": {"mean_surface_energy_J_per_m2": 0.62, "ionisation_energy_eV": null, "electron_affinity_eV": null, "mean_tensile_surface_stress_averaged_over_directions_N_per_m": 0.9, "outer_atoms_move_out_from_slab_middle_A": [{"S": 0.0}, {"Ba": -0.34, "S": 0.07}]}, "ground_state": {"method": "r²SCAN", "program": "dft", "energy_above_hull_meV_per_atom": 0, "magnetic_order": "none"}, "notes_on_the_results": {"notes": ["Once relaxed, the slab seems to have an electric field inside, which tilts its levels from one face to the other. So its levels are unreliable, and aren't given as values.", "The slab has a gap of at most 0.2 eV, because its faces have states of their own or charge passes between them. Moments or a larger reconstruction could widen the gap and lower the energy.", "The values leave out spin–orbit coupling, which takes the crystal's gap from 1.57 to 1.47 eV, and can move both band edges.", "The remaining notes are on the crystal's structure and ground state.", "Learned potentials relaxed some other structures of this formula and put them higher, and DFT didn't calculate them, so one may still be lower."]}, "run_times": {"this_property": ["The learned potential PET-OMat, first guess at the structure, which DFT may not use (20 atoms): 8 s on 4 vCPUs (Intel Xeon).", "The learned potential PET-OMat, screening and relaxations of candidate slabs, 3 runs (at most 128 atoms): from 67 s (1 face) to 6.0 min (12 faces) on 16 vCPUs (AMD EPYC), summing to 8.3 min.", "r²SCAN relaxation in a fixed cell, 6 runs (cell with vacuum): from 31 s (40 atoms, 6 k-points, 6 steps) to 98 s (60 atoms, 16 k-points, 6 steps) on 16 vCPUs (AMD EPYC), summing to 5.0 min.", "r²SCAN single point, 8 runs (cell with vacuum): from 14 s (40 atoms, 9 k-points) to 55 s (60 atoms, 16 k-points) on 16 vCPUs (AMD EPYC), summing to 3.6 min.", "r²SCAN single point, 6 runs: from 18 s (20 atoms, 3×3×3 k-mesh) to 50 s (40 atoms, 4 k-points, cell with vacuum) on 4 vCPUs (AMD EPYC), summing to 3.0 min.", "r²SCAN single point with band energies, 3 runs (60 atoms, cell with vacuum): from 76 s (9 k-points, bands at 14 k-points) to 2.0 min (16 k-points, bands at 16 k-points) on 16 vCPUs (AMD EPYC), summing to 4.6 min.", "r²SCAN single point with band energies, 2 runs (20 atoms, bands at 1 k-point): 12 s (3×3×3 k-mesh) and 19 s (24 k-points) on 4 vCPUs (AMD EPYC).", "HSE06 single point with band energies (20 atoms, 24 k-points, bands at 6 k-points): 33 s on 16 vCPUs (AMD EPYC).", "HSE06 single point, 3 runs (40 atoms, cell with vacuum): from 74 s (4 k-points) to 2.2 min (9 k-points) on 16 vCPUs (AMD EPYC), summing to 4.7 min.", "Together these used 7.4 vCPU-hours.", "These runs were for 3 cuts of its faces together."]}}